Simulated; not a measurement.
{"film": "amorphous In–Ge oxide (In:Ge = 5:1)", "defect": "one added H", "series": "Added H atoms in amorphous In–Ge oxide (In:Ge = 5:1), from site to site", "method": "Plane-wave PAW DFT in our DFT code, at the one k-point (¼, ¼, ¼) and at the film's own fixed lattice. r²SCAN found the structures, with the middle of a smooth cutoff at 330 eV in the searches and then at 540 eV. HSE06, DD-PBE0 and HISS are single points at those structures, at 510 eV. DD-PBE0 has 1/ε∞ = 0.26 of exact exchange, by the film's calculated ε∞, and HISS is a double range-separated hybrid. An even number of electrons was relaxed without spin, and then tested for a lower magnetic state in r²SCAN, but in the hybrids only at saddles with a narrow gap. \"HSE06, relaxed\" is no single point, but has each structure converged again in HSE06. At each charge DFT relaxed starting structures about the site, and for a full shell that stayed there a learned potential proposed more. The lowest form at the site was taken, which needn't be the lowest in the cell. Where hops were searched, it then settled, step by step, into any lower minimum that it reaches with its electrons kept, either over less than 0.2 eV or, if that minimum is no hop away, by a way no higher than its lowest hop. Values are for the settled form unless they say otherwise. H was searched throughout one sphere, of radius 3.5 Å about an O, so its forms lie at different places. At +1 it's a hydroxyl. At −1 it was searched as H⁻ on metal, and separately as a hydroxyl beside two electrons that metals trap within 4.2 Å of the H, and a level takes the lower of those in each method unless it says otherwise. That second search mostly began by drawing two metals together as the O between them made way, or by making room for a lone pair on any Sn, Sb or Ge. It had no learned potential, hops or settling, so how fast its form arises is unknown, and charge 0 wasn't started from it. A formation energy has the Fermi level at the conduction edge, counts O from ½O₂ and H from ½H₂ at rest, and has Kumagai and Oba's correction for a charge's images. A level (q/q′) is the Fermi level at which those charges tie. Levels are counted from the same method's conduction edge in the perfect cell, with its atoms at rest, so a negative one is in the gap and a positive one in the band. That edge is at Γ, from a 2×2×2 mesh. Electrons that spread over more than a quarter of the atoms are the band's, and give no value. Atoms' shares and charges, lengths and harmonic wavenumbers are r²SCAN's. A free energy adds the ideal gas and three modes for each atom that comes or goes, and no other change in the film's vibrations or edges. To see whether the glass itself had relaxed, each full shell's form was undone, with any missing O put back in the best of up to 25 holes. A form one hop away wasn't, and may include such a gain. It's the end of one of the lowest few hops, and others may end lower. A metal counts as bonded to O and to H within 2.65 and 2.45 Å for In and 2.35 and 2.1 Å for Ge. A bond to O is broken or made if it passes that by 0.15 Å on both sides. Coordinates are in Å from the O, the vacant site, the H or the middle of two H.", "film's_making": "The film is modelled by 6 cubic and periodic cells of 155 atoms, with no surface and no hydrogen of their own. They're fully oxidised (In at +3, Ge at +4), so no cation dopes them, and they have no carriers. A learned potential cooled each from a melt, at 30 K/ps from 1,900 to 700 K, at no pressure. Its cations began mixed at random, and cells so small can't show whether they would separate. 1 more of this film's cells was dropped for beginning to crystallise. r²SCAN relaxed the cells to zero pressure, though a cube keeps a shear stress, mostly of 1 to 2 GPa, and aged them: it put a vacancy (neutral, and +2) or a proton at each O, or a hydride beside each metal atom, relaxed, undid that and relaxed again, and kept forms that were over 0.04 eV lower with no O–O or metal–metal bond. A wider search can still find lower ones. A sputtered or ALD film isn't made so, and its structure may differ.", "known_errors": "A random sample of defects was repeated, across some tens of amorphous oxides of In or Sn with various other cations. At the same structures, 34 r²SCAN levels differed in VASP by 0.03 eV, and 70 formation energies by 0.05 (root mean squares; 2 and 4% of the gap). From each method's conduction edge, 136 levels lay on average 0.53 eV higher in r²SCAN than in the RPA with G₀W₀'s edge, and 0.38 higher in HSE06 (20 and 14% of G₀W₀'s gap). DD-PBE0's and HISS's differed from the RPA's by 2 and 4% of it (root mean squares), though their gaps are 19 and 23% wider. None of those was a one-electron level, or that of a hydroxyl's own search. At 16 sites in ten oxides with other cations than In, Ga and Zn, about 50% more starts were added to r²SCAN's search for a hydroxyl at −1. Fourteen kept their energy within 0.05 eV. One came out 0.09 eV higher, and one 0.74 lower, which lowers its level by about a third of r²SCAN's gap. The following tests are of the same methods in amorphous In–Ga–Zn oxides. At 34 sites r²SCAN's search was repeated with twice the effort and another seed. Of their 60 forms, 49 kept their energy within 0.05 eV. Seven came out lower, by up to 0.4 eV (about 30% of r²SCAN's gap), and four higher, by up to 0.75. Forms in five compositions were relaxed again in cells eight times as large, in r²SCAN at the lower cutoff and with no new search. Some bare vacancies then gave their electrons to the band, and fell by 0.4 to 1.5 eV (30% of r²SCAN's gap or more), so the small cell can hold forms that a film wouldn't. They were all three neutral ones whose filled level lay within 0.3 eV of the conduction edge, three of 13 from there to 0.7, and seven of nine at +1 within 0.6, but none of 13 deeper forms. With electrons kept at the defect, 39 levels moved by 0.05 eV (root mean square; 4% of that gap), and 81 formation energies by 0.06, but 20 others, in which more than five atoms move over 0.5 Å, by 0.18 (15%). Those tests were made before the hydroxyl was searched at −1. With about twice the starts its energy stayed within 0.05 eV at 17 of 24 sites, fell at six, by up to 0.3 eV (about 25% of r²SCAN's gap), and rose at one, by 0.4. A site then also starts from the whole cell's other minima, which lowered about one in eight, by a median of 0.3 eV and up to 1.2. Others may be missed by as much. In cells eight times as large, 20 forms with two electrons trapped beside one H were relaxed again too. Five of the nine whose filled level lay over r²SCAN's conduction edge or within 0.3 eV of it gave them to the band, but none of 11 deeper ones. With their electrons kept, their levels moved by 0.05 eV (root mean square; 3% of r²SCAN's gap). With the hydroxyl, 13 r²SCAN levels differed in VASP by 0.02 eV (2% of the gap), and 11 lay on average 0.57 eV over the RPA's, HSE06's 0.36 over, DD-PBE0's 0.04 under and HISS's 0.06 over (19, 12, 1 and 2% of G₀W₀'s gap). The correction for images puts its whole charge at the H, which by a model of two point charges lowers its level by about 0.02 eV.", "lab_check": "Nothing that this method gives for defects in this film has been checked against measurements. Against six measured amorphous oxides with Sn or Mg, HSE06's gaps were on average 31% too narrow, and HISS's and DD-PBE0's 12 and 15% off (root mean squares). What follows is of the same method in oxides of In, Ga and Zn alone. We found no measured thermodynamic level or formation energy of this defect in an amorphous film, so those and their trends with composition are unchecked. r²SCAN and HSE06 make H a shallow donor in crystalline ZnO, In₂O₃ and β-Ga₂O₃, as H or muonium is observed to be, while DD-PBE0 and HISS put its (+1/−1) level 0.3 eV under β-Ga₂O₃'s conduction edge. In dense amorphous InGaZnO₄ each method makes the lowest H⁺ stabler than the lowest H⁻ up to the conduction edge, in all eight cells, and in HSE06 no neutral atom was stable at any of 58 sites, as measured carriers and muons imply. A hydroxyl beside two trapped electrons, which was searched after that check, is stabler than the cell's lowest H⁺ at the edge in one of them in DD-PBE0 and HISS, and in none in r²SCAN or HSE06. With no bar set, H⁻'s filled level there (at the 50 or so sites where it stood out from the valence band) was on average 27% shallower in HSE06 than a measured state that grows with H but may be OH's, and 3 to 6% deeper in HISS and DD-PBE0. Five of hydrogen's harmonic wavenumbers in crystalline ZnO and In₂O₃ were 5.3% from measured ones in r²SCAN (root mean square, with the stretches' anharmonicity taken out), which just misses our bar of 5%. HSE06's gap of amorphous InGaZnO₄ is 21% under measured ones, and DD-PBE0's and HISS's are 8 to 9% over.", "cell": {"atoms": "In50 Ge10 O95", "side_Å": 12.81, "film's_density_g/cm³": 6.45}, "site": "cell 3, site 62, an O that was chosen at random, apart from its cell's others", "cell's_gap_eV": {"r²SCAN": 1.35, "HSE06": 2.29, "DD-PBE0": 3.08, "HISS": 3.17, "HSE06, relaxed": 2.35}, "calculated_static_permittivity_in_the_correction": 15.0, "charges": [{"charge": "+1", "starting_structures": "56, of which 9 went to another place or bonding", "hydrogen_is": "a hydroxyl", "hydrogen": [{"nearest_O_Å": 0.985, "next_O_Å": 1.85, "between_those_O_Å": 2.76, "nearest_O's_metals": "In at 2.21 Å (6 O), In at 2.23 Å (5 O), In at 2.29 Å (6 O)", "Bader_charge_e": 0.59}], "from_the_chosen_site_Å": 2.97, "film's_change": {"furthest_move": "O by 0.71 Å", "move_over_0.5_Å": "1 O"}, "atoms_within_3.5_Å_xyz": "H 0.00 0.00 0.00; O 0.89 0.41 0.10; O -1.11 -1.41 -0.46; O -1.24 0.12 1.98; In 1.81 -1.59 -0.24; In 0.83 0.21 2.30; In 1.19 1.23 -2.02; O 1.21 -0.92 -2.20; In -2.18 -0.05 -1.74; O 1.25 -1.86 1.77; O -0.87 1.45 -2.51; O -2.60 1.61 -0.41; In -2.16 -1.77 1.31; In -2.28 1.79 1.65; O 1.44 3.01 -1.01", "H's_wavenumbers_cm⁻¹": [3358, 1113, 873], "formation_energy_eV": {"r²SCAN": -1.28, "HSE06": -1.2, "DD-PBE0": -0.86, "HISS": -0.91, "HSE06, relaxed": -1.14}, "of_which_the_images'_correction_in_r²SCAN_eV": 0.11, "to_add_for_a_free_energy_eV": {"for its H, against 0.05 bar of H₂": {"100 °C": 0.45, "250 °C": 0.57}}}, {"charge": "0", "searched_without": "any start from the hydroxyl beside trapped electrons, which with one electron may be a form too, and the lowest", "starting_structures": "2, of which 2 gave electrons to the conduction band", "no_form": "r²SCAN found none here, and the hybrids weren't tried."}, {"charge": "−1", "searched_as": "H⁻ on metal", "starting_structures": "44, of which 11 went to another place or bonding and 18 gave electrons to the conduction band", "hydrogen_is": "H on metal", "hydrogen": [{"nearest_O_Å": 2.224, "its_metals": "Ge at 1.51 Å (4 O)", "Bader_charge_e": -0.3}], "from_the_chosen_site_Å": 4.5, "film's_change": {"furthest_move": "O by 1.23 Å", "move_over_0.5_Å": "2 O", "bonds_broken": "1 Ge–O", "bonds_made": "3 In–O"}, "atoms_within_3.5_Å_xyz": "H 0.00 0.00 0.00; Ge -0.36 -0.78 1.24; O 1.84 0.67 -1.06; O -2.27 -0.42 -0.03; O 1.31 -0.63 1.93; Ge -2.44 1.34 -0.08; O -1.25 2.40 0.70; In 0.77 2.75 0.04; O -0.67 -2.53 1.17; O 0.06 -0.92 -2.81; O -1.51 -0.38 2.53; Ge 1.54 -0.01 -2.61; In 2.99 -0.23 0.49; O -0.03 2.40 -1.86; O 0.99 -2.83 -0.90; O 2.31 1.86 1.21; Ge -0.64 -3.32 -0.45; In -1.99 -0.51 -2.77", "H's_wavenumbers_cm⁻¹": [2157, 1000, 588], "highest_filled_Kohn–Sham_level_with_over_8%_on_H,_where_near_or_over_the_valence_edge_eV": {"HSE06": -2.32, "DD-PBE0": -3.11}, "formation_energy_eV": {"r²SCAN": 1.86, "HSE06": 1.9, "DD-PBE0": 1.55, "HISS": 1.61, "HSE06, relaxed": 1.84}, "of_which_the_images'_correction_in_r²SCAN_eV": 0.06, "to_add_for_a_free_energy_eV": {"for its H, against 0.05 bar of H₂": {"100 °C": 0.35}}}, {"charge": "−1", "searched_as": "a hydroxyl beside two trapped electrons", "starting_structures": "98, of which 14 went to another place or bonding, 57 gave electrons to the conduction band and 7 trapped their charge elsewhere in the film", "hydrogen_is": "a hydroxyl", "hydrogen": [{"nearest_O_Å": 0.972, "next_O_Å": 2.4, "between_those_O_Å": 3.32, "nearest_O's_metals": "In at 2.23 Å (6 O), In at 2.34 Å (6 O), In at 2.35 Å (5 O)", "Bader_charge_e": 0.6}], "trapped_electrons": {"of_the_highest_filled_level": "Ge with 3 O has 37% (and gains 1.05 e)"}, "from_the_chosen_site_Å": 3.49, "film's_change": {"furthest_move": "Ge by 1.84 Å", "move_over_0.5_Å": "1 Ge and 1 O", "bonds_broken": "1 Ge–O", "bonds_made": "1 In–O"}, "atoms_within_3.5_Å_xyz": "H 0.00 0.00 0.00; O 0.28 -0.47 0.80; O -0.51 0.27 -2.33; O -2.04 1.72 -0.62; In -0.80 -0.11 2.72; In 0.14 -2.80 0.76; In 2.55 -0.38 1.42; O 2.60 1.38 0.34; O 0.18 -2.81 -1.31; O -2.75 -1.47 -0.52; Ge -1.27 1.97 -2.25; O 2.46 -2.21 0.44; In 2.13 -1.99 -1.65; In -1.90 -1.36 -2.40; O 0.19 3.02 -1.53; O -1.01 -2.27 2.40; O -2.81 0.26 2.06", "H's_wavenumbers_cm⁻¹": [3644, 781, 691], "trapped_electrons'_Kohn–Sham_level_eV": {"r²SCAN": 0.05, "HSE06": -0.41, "DD-PBE0": -1.12, "HISS": -0.87, "HSE06, relaxed": -0.6}, "formation_energy_eV": {"r²SCAN": 1.06, "HSE06": 1.01, "DD-PBE0": 0.68, "HISS": 0.77, "HSE06, relaxed": 0.95}, "of_which_the_images'_correction_in_r²SCAN_eV": 0.1, "to_add_for_a_free_energy_eV": {"for its H, against 0.05 bar of H₂": {"100 °C": 0.43}}, "relaxed_at_+1,_in_r²SCAN_at_the_lower_cutoff": {"over_the_form_given_at_+1_eV": 1.01, "film's_furthest_atom_from_its_first_place_Å": 1.94}}], "level_(+1/−1)_from_the_conduction_edge_eV": {"r²SCAN": 1.17, "HSE06": 1.1, "DD-PBE0": 0.77, "HISS": 0.84, "HSE06, relaxed": 1.05}, "that_level_with_each_form_at_−1_eV": {"searched as H⁻ on metal": {"r²SCAN": 1.57, "HSE06": 1.55, "DD-PBE0": 1.21, "HISS": 1.26, "HSE06, relaxed": 1.49}, "searched as a hydroxyl beside two trapped electrons": {"r²SCAN": 1.17, "HSE06": 1.1, "DD-PBE0": 0.77, "HISS": 0.84, "HSE06, relaxed": 1.05}}, "stable_charge_at_the_conduction_edge,_before_any_hop": {"r²SCAN": "+1", "HSE06": "+1", "DD-PBE0": "+1", "HISS": "+1", "HSE06, relaxed": "+1"}, "those_methods_agree_on_it": true, "repeats": [{"method": "Exact exchange with RPA correlation in our DFT code, on r²SCAN's orbitals, with a screening cutoff of 200 eV and at the same k-point and structures. The program warns of so coarse a mesh, but in one InGaZnO₄ cell a 2×2×2 one moved a level and two barriers by under 0.01 eV (about 1% of a barrier). The gap and the edge are G₀W₀'s, on r²SCAN, with a 2×2×2 mesh and a screening cutoff of 100 eV, and the images' correction is r²SCAN's.", "cell's_gap_eV": 2.6, "level_(+1/−1)_with_the_first_form_at_−1,_from_the_conduction_edge_eV": 1.06}], "notes": ["In the first form at −1, it settled outside the places or the bonding that were searched, and the values are for where it went.", "In the second form at −1, in r²SCAN, the highest filled level lies over the conduction edge or within 0.3 eV of it, so in a larger cell the band may take its electrons."], "note_on_the_runs": "A run of rough relaxations has up to four, with the time of all and the steps of the longest.", "run_times": ["rough r²SCAN relaxations of a search, in our DFT code, 61 runs (155 to 156 atoms): 136 to 2,821 s each on 4 vCPUs (AMD EPYC, Intel Xeon).", "relaxations with a learned potential, and not DFT, 2 runs (156 atoms): 6 to 8 s each on one shared H100.", "r²SCAN relaxation and single point, in our DFT code, 4 runs (155 to 156 atoms): 321 to 633 s each on 8 vCPUs (Intel Xeon).", "single points in HSE06, DD-PBE0, HISS, with the search for lower states, in our DFT code, 4 runs (155 to 156 atoms): 47 to 73 s each on one H100.", "HSE06 relaxation and single point, in our DFT code, 4 runs (155 to 156 atoms): 22 to 32 s each on one H100.", "r²SCAN force constants by finite differences, in our DFT code, 3 runs (156 atoms): 383 to 826 s each on 8 vCPUs (Intel Xeon).", "the molecule H₂ in each method, in our DFT code (2 atoms): 46 s on one H200.", "single point with r²SCAN, then GW, in our DFT code (155 atoms): 37 s on one H100.", "single point with r²SCAN, then the RPA, in our DFT code, 2 runs (156 atoms): 86 to 87 s each on one H100.", "single points in r²SCAN, HSE06, DD-PBE0, HISS, with the search for lower states, in our DFT code (155 atoms): 109 s on one H100.", "single points in HSE06, with the search for lower states, in our DFT code (155 atoms): 38 s on one H100."]}